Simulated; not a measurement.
{"material": "amorphous B₀.₆Si₀.₄O₁.₇ on monolayer MoS₂", "family": "amorphous insulators on monolayer channels", "design": {"channel": "MoS2", "host": "B", "guest": "Si", "share": 0.4, "nitrogen": 0}, "what": "band alignment of amorphous B₀.₆Si₀.₄O₁.₇ and monolayer MoS₂, as the mean of 10 stacks", "method": "A stack is periodic, with one perfect trigonal prismatic sheet of 12 formula units between the two faces of a film of the insulator. The film was melted and quenched alone by the learned potential PET-MAD, with every mass set to 25 u, and four hydrogens on each face, which extra anions balance (two H₂O in an oxide). Restraints kept it within 21 Å, the anions apart, and each hydrogen on an anion near its face. That potential, with D3's dispersion, laid the sheet on the film and set the stack's height. Then r²SCAN+rVV10 relaxed its atoms for up to about eight steps at Γ, and r²SCAN at one other k-point lined up the sheet and the film's middle by the potentials at their atoms. The insulator's edges are medians over 6 cells of the glass alone, which PET-MAD quenched and r²SCAN relaxed. They are from PBE0 with 1/ε∞ of exact exchange, in one snapshot of PET-MAD's zero-point and 300 K vibrations. The sheet is cut from the 2H crystal, as r²SCAN+rVV10 relaxes that. Its edges are the free sheet's in HSE06, each moved as spin–orbit coupling moves r²SCAN's. The code is our DFT code, but for the crystal, the spin–orbit shifts and the glass's ε∞, which are VASP's. VASP is version 6.6.1, in our patched build r9 for the channel, and its unpatched build for the permittivity. Stacks and cells of the glass are tested by their structures, with limits of our own, and those that fail are left out of the means. A stack fails if its film flew apart in the melt, if its film is polarised, if it holds a molecule of N₂, or if it partly crystallised. A cell of the glass fails for either of the last two reasons, and also counts as partly crystallised if neighbouring cations' bond-order vectors q₆ overlap by over 0.5 on average. One with a bond between two anions is also run in r²SCAN on 2×2×2 k-points, and fails unless it has a gap of at least 0.5 eV there. Any that fail several tests are counted under only one. The method's own check against measurements was made without these tests. A film counts as polarised if its ions' formal charges, such as −2 for O, add up to a dipole of over 15 e Å, or if its potential varies by over 1 eV with depth. That potential is r²SCAN's at the atoms, less the bulk glass's, averaged over each of six layers 3 Å deep, and without the part that the two surfaces share in the median of this design's films. The optical permittivity is from r²SCAN in VASP.", "check_against_measurements": {"summary": "This method failed its check, against 20 barriers for holes by photoemission on MoS₂ and WS₂ of one or more layers. A change of insulator was 1.31 eV off (root mean square), where 0.5 was allowed and predicting no change gives 1.28. The values were 1.0 eV off, and the worst, one each of TiO₂ and ZnO, 2.5 eV. Three changes of channel on silica were 0.95 eV off, against 0.57. Six conduction edges by internal photoemission were from 0.4 eV too low to 1.4 eV too high. These figures are from before hydrogen was tethered to the anions in the melt. The channel's gap, which the barrier for electrons subtracts, is unchecked, as are the density, the permittivity and the bonds.", "properties": {}}, "caveats": ["A stack has a gap if r²SCAN gives it over 0.3 eV at its one k-point. The others are averaged in, and the mean is unsound if they are the majority.", "By our own rule, a cell is partly crystallised if its cations' strongest Bragg peak is over half a perfect crystal's. Glassy ones have 0.15 to 0.4 of it, and some lie between.", "The hybrid's gaps of these glasses can miss those of real films by about 2 eV either way. Silica's is 9.9 eV against a measured 8.9 (Afanas'ev and Stesmans, 2000).", "The quick quench leaves defects in some films, such as molecules of water, or silicon with under four anions."], "caution": "Some of these results are doubtful; see the notes after them.", "percent_of_stacks_with_a_gap": 100.0, "channel_gap_ev": 2.088, "values": {"electron_barrier_ev": 3.651, "hole_barrier_ev": 4.749, "insulator_gap_ev": 10.489, "density_g_cm3": 1.827, "optical_permittivity": 2.0}, "standard_errors_of_sampling": {"electron_barrier_ev": 0.093, "hole_barrier_ev": 0.094, "insulator_gap_ev": 0.022, "density_g_cm3": 0.03, "optical_permittivity": 0.016}, "standard_deviation_between_stacks_ev": 0.28, "with_the_glass_edges_from": {"r2scan": {"electron_barrier_ev": 2.52, "hole_barrier_ev": 1.899}, "hse06": {"electron_barrier_ev": 2.694, "hole_barrier_ev": 2.804}, "dielectric_dependent_pbe0_at_rest": {"electron_barrier_ev": 3.809, "hole_barrier_ev": 4.98}}, "tests_of_the_structures": {"stacks": {"calculated": 16, "passed": 10, "polarised": 6}, "cells_of_the_glass": {"calculated": 6, "passed": 6}}, "estimate_for_four_sheets": {"how": "No such stack was calculated. Four free sheets' edges are placed by the potentials at their outermost sheet's atoms, in the monolayer's line-up. They are from a 6×6 k-mesh, which can widen the gap by about 0.1 eV.", "electron_barrier_ev": 3.659, "hole_barrier_ev": 5.289, "channel_gap_ev": 1.541}, "definitions": "The barrier for holes is the channel's valence edge less the insulator's, and that for electrons is the insulator's conduction edge less the channel's. By our own rule, the glass's valence edge passes over one filled level for every 20 anions, which in oxides usually puts it 0.2 to 0.7 eV under the highest, and with nitrogen can put it further. Its conduction edge passes over up to as many empty levels that are spread over fewer than ten atoms.", "notes_on_the_results": {"caveats": ["The barriers rest on the dipoles of the film's faces, which the potential and the assumed amount of hydrogen set, and the standard errors leave that out. The potential feels no long-range field, and nothing keeps a film unpolarised. So a stack's barriers are for the film's middle, between faces whose own can differ by up to 1 eV in the stacks that count. An insulator that is grown on a sheet may meet it quite differently, and its screening of the sheet's gap isn't included."]}, "run_times": ["r²SCAN and HSE06 on the channel in our DFT code, 2 runs (3 to 12 atoms): 8 to 30 s each on 16 vCPUs (AMD EPYC, Intel Xeon).", "melt, quench and vibrations of the glass with PET-MAD, 6 runs (127 atoms): 986 to 2,256 s each on 4 vCPUs (AMD EPYC, Intel Xeon).", "r²SCAN relaxation of the glass in our DFT code, 6 runs (127 atoms): 187 to 671 s each on 16 vCPUs (AMD EPYC).", "levels of the glass in our DFT code, once with HSE06 and twice with dielectric-dependent PBE0, 6 runs (127 atoms): 265 to 367 s each on 16 vCPUs (AMD EPYC, Intel Xeon).", "melt and quench of the film with PET-MAD, 16 runs (147 atoms): 2,147 to 4,354 s each on 4 vCPUs (AMD EPYC).", "relaxation of the sheet on the film with PET-MAD and D3, 16 runs (183 atoms): 515 to 844 s each on 4 vCPUs (AMD EPYC).", "r²SCAN+rVV10 relaxation of the stack in our DFT code, 16 runs (183 atoms): 61 to 147 s each on 16 vCPUs (AMD EPYC, Intel Xeon)."]}